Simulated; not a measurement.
{"formula": "RbH2I3O9", "space_group": "P1", "property": "effective masses", "method": {"name": "r²SCAN without spin–orbit coupling or phonons, as the bare bands' conductivity masses, averaged over each edge's carriers at 300 K", "program": "The DFT code and BoltzTraP2 26.3.1", "known_error": "We have no test on bands as narrow as its holes', whose masses depend strongly on the functional, and whose real carriers often hop as small polarons, while in our tests the electrons' masses of 12 semiconductors were 8% off HSE06's."}, "notes": ["A carrier's mass is the harmonic mean over directions.", "The distance to the next band is the least at one k-point, among the states within 0.1 eV of the edge.", "Spin–orbit coupling on its heavy atoms can change the masses markedly.", "Coordinates of k are in the reciprocal axes of the conventional cell.", "The remaining notes are on the crystal's structure and ground state.", "The gap in r²SCAN is typically 20 to 30% too narrow, by our tests."], "structure": {"cell": {"a": 7.482, "b": 7.591, "c": 8.245, "alpha": 77.96, "beta": 85.04, "gamma": 82.76}, "sites": [["Rb", "1a", 0, 0, 0], ["Rb", "1a", 0.2767, 0.63, 0.3044], ["H", "1a", 0.1271, 0.8703, 0.6398], ["H", "1a", 0.1652, 0.3113, 0.6815], ["H", "1a", 0.5654, 0.2275, 0.4782], ["H", "1a", 0.7156, 0.4057, 0.8189], ["I", "1a", 0.2992, 0.5148, 0.8151], ["I", "1a", 0.4918, 0.1343, 0.2321], ["I", "1a", 0.5409, 0.9434, 0.8007], ["I", "1a", 0.7482, 0.6876, 0.4878], ["I", "1a", 0.7844, 0.5016, 0.0652], ["I", "1a", 0.9771, 0.1483, 0.4664], ["O", "1a", 0.0022, 0.5773, 0.0563], ["O", "1a", 0.0472, 0.355, 0.5002], ["O", "1a", 0.1034, 0.0015, 0.6488], ["O", "1a", 0.1792, 0.6534, 0.6457], ["O", "1a", 0.2297, 0.287, 0.7861], ["O", "1a", 0.2734, 0.0584, 0.2426], ["O", "1a", 0.3763, 0.7886, 0.9009], ["O", "1a", 0.4482, 0.2426, 0.4249], ["O", "1a", 0.4534, 0.3532, 0.0944], ["O", "1a", 0.5212, 0.4798, 0.7162], ["O", "1a", 0.5509, 0.851, 0.4999], ["O", "1a", 0.5955, 0.0179, 0.985], ["O", "1a", 0.6788, 0.6124, 0.308], ["O", "1a", 0.7409, 0.7832, 0.7954], ["O", "1a", 0.7581, 0.1626, 0.5759], ["O", "1a", 0.8251, 0.2812, 0.2043], ["O", "1a", 0.8308, 0.3875, 0.8754], ["O", "1a", 0.9103, 0.8381, 0.3819]], "relaxed_in": "r²SCAN", "starting_structure": "a measured one from the Crystallography Open Database"}, "values": {"electron_mass_mₑ": 2.4, "electron_masses_by_direction_mₑ": {"at 5° from [10−1]": 0.96, "at 18° from [111]": 7.4, "at 16° from the normal to the ac plane": 12}, "electron_density_of_states_mass_mₑ": 5.9, "effective_density_of_conduction_states_at_300_K_per_cm3": 3.6e+20, "conduction_bottom_at": "near k = (0.3, 0.3, −0.17)", "distance_to_the_next_conduction_band_eV": 0.12, "hole_mass_mₑ": 4.2, "hole_masses_by_direction_mₑ": {"at 23° from [11−1]": 2.5, "at 6° from [111]": 5.7, "at 5° from [1−10]": 7.6}, "hole_density_of_states_mass_mₑ": 6.7, "effective_density_of_valence_states_at_300_K_per_cm3": 4.4e+20, "valence_top_at": "near k = (0.3, 0.3, −0.17)", "distance_to_the_next_valence_band_eV": 0.06}, "ground_state": {"method": "r²SCAN", "program": "dft", "energy_above_hull_meV_per_atom": 0, "magnetic_order": "none"}, "run_times": {"this_property": ["r²SCAN single point with band energies, 6 runs (30 atoms, 3×3×3 k-mesh): from 13 s (bands at 2 k-points) to 92 s (bands at 320 k-points) on 16 vCPUs (AMD EPYC), summing to 6.1 min.", "BoltzTraP2, band interpolation and Boltzmann transport (30 atoms, 8 bands, 579 irreducible k-points): 7 s on 4 vCPUs (Intel Xeon).", "Together these used 98 vCPU-minutes."]}}